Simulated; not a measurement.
{"formula": "Y2C", "space_group": "R-3m", "property": "thermal expansion", "method": {"name": "the quasi-harmonic approximation to first order (Grüneisen's relation), by finite displacements in r²SCAN+rVV10", "program": "The DFT code for the forces and stresses, with our own scripts for the phonons and their sums", "known_error": "In our test of r²SCAN+rVV10 on four simple layered crystals, none of them a halide, a metal or a magnet, the mean coefficient was up to 15% from the measured one, and an axis's up to a third."}, "notes": ["The phonons are frozen waves at the 19 distinct wavevectors of a superlattice 18.0 Å across, in supercells of up to 15 atoms, with the crystal pulled and pushed by up to 0.8%. The modes that bend and part the layers lie in a small part of the zone, so our own scripts interpolate the force constants to a dense mesh, leaving out the long-range field of any polar mode.", "The modes and the stiffness are kept as at 0 K, so above 300 K a real crystal's coefficient usually rises further than these do.", "The full quasi-harmonic approximation, which lets the crystal soften as it swells and here, as a simplification, takes each frequency as a straight line in the strain, is no surer than the first order.", "The listed modes are at the volume of 0 K, and their Grüneisen parameters are for pressure from all sides. A single mode's is less sure than a group's, above all at a low frequency.", "In a metal the axes are much less sure than their mean.", "Left out are defects, melting and other changes of phase, and any anharmonicity beyond the modes' shift with strain.", "The spins are held in their order of 0 K at every temperature, so the change of volume as that order is lost, as in Invar, is left out too, as is their heat capacity.", "Heat's excitation of an ion's low-lying d or f levels isn't calculated, so where such levels are unequally filled the axes can be far off.", "In our test of r²SCAN on magnetic metals, the mean coefficient was 1% too high for Fe, 18% too high for Co, 19% too low for Ni (against values from memory), and 2.4 times the measured one for Cr, which is near its Néel point.", "A mean coefficient is over the directions, and at one temperature unless a range is named. The bulk moduli are Reuss's bound. Those at 0 and 300 K are the static lattice's at those temperatures' volumes, so they have only the softening that comes from swelling. The modes are grouped by frequency, and their Grüneisen parameters are weighted by heat capacity. Those, the thermal pressures and any compliances are at the volume of 0 K with zero-point motion, and the mean coefficient is the thermal pressure over three times the modulus there.", "Wavevectors q are in the reciprocal axes of the conventional cell."], "caution": "The crystal's structure or ground state is in some doubt; see the notes after the results.", "structure": {"cell": {"a": 3.609, "c": 18.311}, "sites": [["Y", "6c", 0, 0, 0.2601], ["C", "3a", 0, 0, 0]], "relaxed_in": "r²SCAN+rVV10", "starting_structure": "a measured one from the Crystallography Open Database"}, "values": {"mean_linear_expansion_at_300_K_1e-6_per_K": 7.0, "expansion_by_axis_at_300_K_1e-6_per_K": {"a": 8.8, "b": 8.8, "c": 3.2}, "thermal_pressure_by_axis_at_300_K_MPa_per_K": {"a": 1.9, "b": 1.9, "c": 0.73}, "compliances_at_0_K_per_TPa": {"S11 + S12": 5.16, "S13": -0.94, "S33": 9.1}, "mean_linear_expansion_by_temperature_1e-6_per_K": {"100 K": 3.8, "200 K": 6.1, "300 K": 7.0, "400 K": 7.4, "500 K": 7.6, "700 K": 7.8, "1000 K": 8.0, "1300 K": 8.1}, "mean_linear_expansion_from_300_to_1000_K_1e-6_per_K": 7.7, "fully_quasi_harmonic_expansion_at_300_K_1e-6_per_K": 7.1, "electrons_part_of_expansion_1e-6_per_K": 0.1, "mean_gruneisen_parameter_at_300_K": 0.83, "mean_frequency_by_third_of_the_modes_cm-1": {"lowest": 114, "middle": 178, "highest": 399}, "gruneisen_parameter_by_third_of_the_modes": {"lowest": 0.8, "middle": 0.8, "highest": 0.9}, "part_of_mean_expansion_by_third_of_the_modes_1e-6_per_K": {"lowest": 2.3, "middle": 2.5, "highest": 2.1}, "thermal_pressure_at_300_K_MPa_per_K": 1.3, "zero_point_swelling_percent_of_volume": 0.41, "volume_at_300_K_Å3_per_atom": 23.13, "density_at_300_K_g_per_cm3": 4.54, "static_bulk_modulus_GPa": 65, "bulk_modulus_at_0_K_GPa": 64, "bulk_modulus_at_300_K_GPa": 63, "heat_capacity_at_constant_pressure_at_300_K_J_per_K_mol_atoms": 22.5, "specific_heat_at_300_K_J_per_g_K": 0.356, "electrons_part_of_heat_capacity_J_per_K_mol_atoms": 0.3, "calculated_wavevectors": [{"at": "Γ", "modes_as_cm-1_and_gruneisen_parameter": [[135, 0.7], [135, 0.7], [231, 1.08], [337, 0.8], [337, 0.8], [383, 1.08]]}, {"at": "q = (0, 0, 3/5)", "modes_as_cm-1_and_gruneisen_parameter": [[19, 1.0], [19, 1.0], [51, 2.3], [133, 0.7], [133, 0.7], [226, 0.97], [343, 0.85], [343, 0.85], [399, 0.94]]}, {"at": "q = (0, 0, 6/5)", "modes_as_cm-1_and_gruneisen_parameter": [[31, 1.0], [31, 1.0], [84, 2.8], [131, 0.7], [131, 0.7], [218, 0.71], [350, 0.92], [350, 0.92], [420, 0.8]]}, {"at": "q = (1/5, 0, 1/5)", "modes_as_cm-1_and_gruneisen_parameter": [[56, 1.0], [71, 0.3], [107, 1.0], [138, 0.7], [157, 0.8], [214, 0.98], [344, 0.85], [384, 1.01], [403, 1.06]]}, {"at": "q = (0, 1/5, 2/5)", "modes_as_cm-1_and_gruneisen_parameter": [[58, 0.8], [68, 0.2], [108, 1.0], [140, 0.7], [157, 0.8], [214, 0.94], [344, 0.86], [386, 1.06], [403, 0.99]]}, {"at": "q = (0, 1/5, 1)", "modes_as_cm-1_and_gruneisen_parameter": [[72, 0.4], [78, 1.3], [109, 0.9], [138, 0.7], [154, 1.0], [211, 0.77], [347, 0.88], [392, 1.09], [404, 0.97]]}, {"at": "q = (1/5, 0, 7/5)", "modes_as_cm-1_and_gruneisen_parameter": [[78, 0.6], [88, 1.5], [108, 0.8], [134, 0.6], [152, 1.0], [209, 0.68], [348, 0.89], [397, 0.98], [403, 1.12]]}, {"at": "q = (1/5, 0, 4/5)", "modes_as_cm-1_and_gruneisen_parameter": [[75, 1.2], [77, 0.5], [109, 1.0], [134, 0.6], [153, 0.8], [211, 0.84], [345, 0.86], [391, 0.92], [402, 1.17]]}, {"at": "q = (2/5, 0, 2/5)", "modes_as_cm-1_and_gruneisen_parameter": [[117, 0.5], [122, 1.0], [139, 0.5], [155, 1.3], [186, 0.8], [207, 0.76], [355, 0.9], [361, 0.89], [496, 0.85]]}, {"at": "q = (0, 2/5, 1/5)", "modes_as_cm-1_and_gruneisen_parameter": [[113, 0.4], [118, 0.9], [144, 0.5], [153, 1.0], [191, 1.01], [208, 0.77], [354, 0.89], [367, 0.9], [492, 0.84]]}, {"at": "q = (0, 2/5, 4/5)", "modes_as_cm-1_and_gruneisen_parameter": [[113, 0.6], [119, 0.6], [144, 0.5], [150, 0.7], [193, 1.09], [211, 0.89], [353, 0.88], [369, 0.89], [491, 0.88]]}, {"at": "q = (0, 2/5, 7/5)", "modes_as_cm-1_and_gruneisen_parameter": [[117, 0.7], [125, 0.6], [140, 0.3], [148, 0.7], [191, 1.01], [210, 0.93], [353, 0.88], [365, 0.85], [493, 0.91]]}, {"at": "q = (2/5, 0, 1)", "modes_as_cm-1_and_gruneisen_parameter": [[121, 0.8], [126, 0.8], [136, 0.2], [152, 1.1], [186, 0.79], [208, 0.88], [355, 0.9], [358, 0.84], [496, 0.89]]}, {"at": "q = (1/5, 1/5, 3/5)", "modes_as_cm-1_and_gruneisen_parameter": [[104, 0.6], [115, 0.8], [141, 1.1], [156, 0.6], [172, 0.93], [206, 0.8], [359, 0.93], [393, 0.82], [463, 1.02]]}, {"at": "q = (1/5, 1/5, 0)", "modes_as_cm-1_and_gruneisen_parameter": [[102, 0.9], [113, 0.6], [140, 1.1], [158, 0.7], [172, 0.84], [206, 0.76], [358, 0.95], [395, 0.85], [462, 0.96]]}, {"at": "q = (1/5, 1/5, 6/5)", "modes_as_cm-1_and_gruneisen_parameter": [[105, 0.1], [120, 1.1], [141, 1.0], [151, 0.4], [173, 1.1], [207, 0.83], [359, 0.91], [388, 0.77], [463, 1.1]]}, {"at": "q = (2/5, 1/5, 1/5)", "modes_as_cm-1_and_gruneisen_parameter": [[133, 0.7], [143, 1.0], [146, 1.0], [162, 0.8], [185, 0.75], [200, 0.73], [356, 0.86], [403, 0.9], [485, 0.87]]}, {"at": "q = (1/5, 2/5, 2/5)", "modes_as_cm-1_and_gruneisen_parameter": [[130, 0.3], [144, 1.1], [146, 0.9], [159, 0.6], [189, 0.94], [203, 0.83], [356, 0.87], [404, 0.89], [482, 0.89]]}, {"at": "q = (1/5, 2/5, 1)", "modes_as_cm-1_and_gruneisen_parameter": [[128, 0.2], [143, 1.0], [148, 0.9], [157, 0.5], [191, 1.04], [204, 0.88], [356, 0.88], [405, 0.89], [480, 0.9]]}]}, "measured": ["Measured: volume 22.71 Å³/atom (diffraction)."], "ground_state": {"method": "r²SCAN+rVV10", "program": "dft", "energy_above_hull_meV_per_atom": 0, "magnetic_order": "ferromagnetic"}, "notes_on_the_results": {"notes": ["As a check, a set that samples the zone more coarsely (the 8 distinct wavevectors of a superlattice 14.4 Å across, in supercells of up to 12 atoms) gives a mean coefficient of 7.0 × 10⁻⁶/K and a mean Grüneisen parameter of 0.83. Along an axis the two sets' coefficients differ by up to 0.0 × 10⁻⁶/K.", "In the coarser set of wavevectors, the Grüneisen parameters of the groups of modes differ by up to 0.01, and their mean frequencies by up to 1%.", "Modes with a negative Grüneisen parameter cancel under 1% of what the rest adds to the mean coefficient. In the coarser set that share is 0%.", "In DFT the crystal has no imaginary mode at the wavevectors that were calculated for these numbers, at the volume that it has at rest. The electrons are smeared by 0.25 eV, which can hide an instability that comes from states near the Fermi level. The crystal is stable throughout the zone in the learned potential PET-OMat, on a structure that the potential relaxed and DFT didn't.", "A separate calculation of its harmonic spectrum, by frozen waves, found no imaginary mode at its own wavevectors.", "The remaining notes are on the crystal's structure and ground state.", "Learned potentials relaxed some other structures of this formula and put them higher, and DFT didn't calculate them, so one may still be lower.", "DFT often gives a metal weak moments that the real one lacks, so this one's may not be real."]}, "run_times": {"this_property": ["The learned potential PET-OMat, relaxation, and quasi-harmonic phonons in supercells (3-atom unit cell): 25 s on 4 vCPUs (AMD EPYC).", "r²SCAN+rVV10 single point, 28 runs (3 atoms, spin-polarised): from 25 s (2,048 k-points) to 49 s (405 k-points) on 4 vCPUs, summing to 17 min.", "r²SCAN+rVV10 single point, 328 runs (spin-polarised): from 16 s (6 atoms, 192 k-points) to 2.4 min (15 atoms, 96 k-points) on 16 vCPUs (AMD EPYC), summing to 6.2 h.", "Together these used 100 vCPU-hours."]}}